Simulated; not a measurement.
{"formula": "NaTl3Ga2I6", "space_group": "C2/m", "property": "relaxed structure and formation energy", "method": {"name": "r²SCAN+rVV10", "program": "our DFT code"}, "notes": ["A learned potential took the relaxation's first steps, and DFT finished it. No distortion of lower symmetry was looked for, except any that an order of spins or orbitals brings, so the crystal may be unstable against one.", "The values with spin–orbit coupling rest on a further run, with no atom moved. All the others leave it out. In our tests on six compounds, our DFT code and VASP differed by 0.01 eV per atom on average in the coupling's effect on the formation energy.", "The hull is built from a list of measured and predicted phases of these elements, in the same method. Most of those were relaxed by a learned potential and then loosely by DFT, which in a few left the potential's cell as it was.", "Without spin–orbit coupling, which lowers free atoms of Tl, Pb, Bi and Po, the cohesive energy is too high.", "A label such as Tl1 counts that element's sites, in the structure's order.", "The formation energy is relative to bcc Na, hcp Tl, α-Ga and solid I₂.", "Our list of phases has no other structure of this formula, so none was compared.", "Without spin–orbit coupling, the gap in r²SCAN+rVV10 of a halide of Tl or Pb is typically about 10% too narrow.", "With spin–orbit coupling a gap in r²SCAN+rVV10 is usually too narrow, so it needn't be nearer the real one than the gap without."], "values": {"formation_energy_eV_per_atom": -0.681, "energy_above_hull_meV_per_atom": 74, "cohesive_energy_eV_per_atom": 2.6, "band_gap_eV": 2.13, "gap_is_direct": true, "least_direct_gap_eV": 2.13, "density_g_per_cm3": 5.62, "volume_Å3_per_atom": 37.83, "magnetic_order": "none", "formation_energy_with_spin_orbit_eV_per_atom": -0.634, "band_gap_with_spin_orbit_eV": 1.94, "least_direct_gap_with_spin_orbit_eV": 1.94, "dimensions_of_bonding": 3, "is_polar": false, "nearest_neighbours_Å": {"Na–I": 3.21, "Ga–I": 3.27, "Tl–I": 3.45}, "neighbours": {"Na": "6 I (4 at 3.21 and 2 at 3.23 Å) [NaI₆ octahedron]", "Tl1": "6 I (4 at 3.46 and 2 at 3.49 Å) [TlI₆ octahedron, angles 84 to 96°]", "Tl2": "6 I (2 at 3.45, 2 at 3.46 and 2 at 3.49 Å) [TlI₆ octahedron, angles 84 to 95°]", "Ga": "6 I (4 at 3.27 and 2 at 3.29 Å) [GaI₆ octahedron, angles 86 to 93°]", "I1": "1 Na at 3.23 Å, 2 Ga at 3.29 Å and 3 Tl (2 at 3.45 and 1 at 3.49 Å)", "I2": "1 Na at 3.21 Å, 2 Ga at 3.27 Å and 3 Tl (2 at 3.46 and 1 at 3.49 Å)"}, "lowest_mixture_of_other_formulas": [{"formula": "TlGaI3", "space_group": "P2_1/c", "share_of_atoms": 0.417, "formation_energy_eV_per_atom": -0.645, "structure_is_from": "Alexandria"}, {"formula": "TlI", "space_group": "Cmcm", "share_of_atoms": 0.333, "formation_energy_eV_per_atom": -0.724, "structure_is_from": "the Materials Project"}, {"formula": "NaI", "space_group": "Fm-3m", "share_of_atoms": 0.167, "formation_energy_eV_per_atom": -1.472, "structure_is_from": "the Materials Project"}, {"formula": "Ga", "share_of_atoms": 0.083}], "energy_above_that_mixture_meV_per_atom": 74}, "structure": {"cell": {"a": 8.158, "b": 14.112, "c": 8.34, "beta": 109.01}, "sites": [["Na", "2a", 0, 0, 0], ["Tl", "2d", 0, 0.5, 0.5], ["Tl", "4h", 0, 0.1686, 0.5], ["Ga", "4g", 0, 0.3336, 0], ["I", "4i", 0.2507, 0, 0.7691], ["I", "8j", 0.2387, 0.1639, 0.2256]], "relaxed_in": "r²SCAN+rVV10", "before_relaxation": {"source": "a calculated one from the Alexandria database", "space_group": "C2/m", "cell": {"a": 8.36, "b": 14.466, "c": 8.435, "beta": 109.25}, "sites": [["Na", "2a", 0, 0, 0], ["Tl", "2d", 0, 0.5, 0.5], ["Tl", "4h", 0, 0.1666, 0.5], ["Ga", "4g", 0, 0.3328, 0], ["I", "4i", 0.2524, 0, 0.7706], ["I", "8j", 0.2399, 0.1645, 0.2271]]}}, "notes_on_the_results": {"notes": ["Through its 6 I, Na shares edges with 6 Tl and 6 Ga, and corners with 6 Tl. Through its 6 I, each Tl shares edges with 2 Na, 6 Tl and 4 Ga, and corners with 2 Na and 4 Ga. Through its 6 I, Ga shares edges with 3 Na, 6 Tl and 3 Ga, and corners with 6 Tl.", "No moments survive from a start with parallel spins.", "The band gap is direct, at the zone-boundary point k = (0, 1, 0). The conduction bands are as low at the zone-boundary point k = (0.5, 0.5, −0.5), to within 0.01 eV. Here k is in the reciprocal axes of the conventional cell."], "on_the_method": {"known_error": "On compounds with a large volume per atom in our tests, it missed measured formation enthalpies by 0.06 eV per atom and volumes by 1.7% on average. Its competing phases and elements may have used any of our builds. Put on one zero, their energies agreed within 0.13 meV per atom in nine of ten, but about one magnetic run in fifty ended in another state."}}, "run_times": {"relaxation_and_ground_state": ["The learned potential PET-MAD, first guess at the structure, which DFT may not use (12 atoms): 12 s on 4 vCPUs (AMD EPYC).", "Our DFT code, r²SCAN+rVV10 single point, 2 runs (12 atoms): 15 s (16 k-points) and 23 s (3×3×3 k-mesh, spin-polarised) on 4 vCPUs (Intel Xeon).", "Our DFT code, r²SCAN+rVV10 relaxation, 2 runs (12 atoms): 13 s (3×3×3 k-mesh, 6 steps) and 16 s (100 k-points, 2 steps) on 16 vCPUs (Intel Xeon).", "Our DFT code, r²SCAN+rVV10 single point with band energies, 2 runs (12 atoms, 3×3×3 k-mesh): 19 s (bands at 60 k-points) and 24 s (bands at 75 k-points) on 16 vCPUs (Intel Xeon).", "Our DFT code, r²SCAN+rVV10 single point with band energies (12 atoms, 3×3×3 k-mesh, bands at 17 k-points): 24 s on 4 vCPUs (Intel Xeon).", "Our DFT code, r²SCAN+rVV10+SOC single point with band energies, 2 runs (12 atoms, 16 k-points): 21 s (bands at 8 k-points) and 24 s (with a search for the band edges over many further k-points) on 16 vCPUs (Intel Xeon).", "Together these used 36 vCPU-minutes."]}}